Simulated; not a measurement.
{"formula": "RbKMn2Br6", "space_group": "C2/c", "property": "electric field gradients and quadrupole couplings", "method": {"name": "r²SCAN+U+rVV10 (U = 1.7 eV on Mn)", "program": "dft", "known_error": "In our tests on 74 crystals, none a known magnet or with a U, 83 quadrupole couplings lay typically 10% from the measured ones, but small ones can be far off, and in four salts with nearly degenerate d orbitals Fe's Mössbauer splittings were mostly 1.6 to 3 times too large."}, "notes": ["The gradients are for atoms at rest. Vzz is the tensor's principal value of largest size. A coupling is the size of eQVzz/h, for the isotope's tabulated quadrupole moment Q (Stone, IAEA, INDC(NDS)-0833, 2021). A site's number counts its element's sites in the structure's order.", "The gradients are those of the magnetic state, whose order, uneven filling of the orbitals or slight distortion can give a site a gradient or an asymmetry that the structure's symmetry forbids. Where it makes a site's atoms differ, the largest is given. An NQR line leaves out the hyperfine field of that order, which would split it.", "The remaining notes are on the crystal's structure and ground state.", "In our tests on five chlorides and bromides, the gap in r²SCAN with a U was up to 1.5 eV too narrow.", "r²SCAN+U+rVV10 can choose the wrong magnetic order, or give one to a crystal that really has none."], "caution": "Some of these results are doubtful; see the notes after them.", "values": {"sites": {"Rb": {"Vzz_1e21_V_per_m2": 1.98, "asymmetry": 0.54, "isotope": "87Rb", "quadrupole_coupling_size_MHz": 6.38, "highest_NQR_line_MHz": 3.34}, "K": {"Vzz_1e21_V_per_m2": -0.75, "asymmetry": 0.92, "isotope": "39K", "quadrupole_coupling_size_MHz": 1.09, "highest_NQR_line_MHz": 0.616}, "Mn": {"Vzz_1e21_V_per_m2": 3.37, "asymmetry": 0.9, "isotope": "55Mn", "quadrupole_coupling_size_MHz": 26.9, "highest_NQR_line_MHz": 7.23}, "Br1": {"Vzz_1e21_V_per_m2": 16.8, "asymmetry": 0.14, "Vzz_axis": "towards a neighbouring Mn", "isotope": "79Br", "quadrupole_coupling_size_MHz": 125, "highest_NQR_line_MHz": 62.8}, "Br2": {"Vzz_1e21_V_per_m2": 16.0, "asymmetry": 0.78, "Vzz_axis": "at 31° to its shortest bond (to Mn)", "isotope": "79Br", "quadrupole_coupling_size_MHz": 120, "highest_NQR_line_MHz": 65.6}, "Br3": {"Vzz_1e21_V_per_m2": 15.7, "asymmetry": 0.19, "Vzz_axis": "towards a neighbouring Mn", "isotope": "79Br", "quadrupole_coupling_size_MHz": 117, "highest_NQR_line_MHz": 58.8}}}, "structure": {"cell": {"a": 14.902, "b": 12.434, "c": 7.825, "beta": 105.46}, "sites": [["Rb", "4e", 0, 0.1781, 0.25], ["K", "4e", 0, 0.6025, 0.25], ["Mn", "8f", 0.2146, 0.0925, 0.741], ["Br", "8f", 0.1142, 0.4036, 0.1532], ["Br", "8f", 0.136, 0.0419, -0.0091], ["Br", "8f", 0.1556, 0.2713, 0.6307]], "relaxed_in": "r²SCAN+U+rVV10 (U = 1.7 eV on Mn)", "starting_structure": "a calculated one from the Alexandria database"}, "ground_state": {"method": "r²SCAN+U+rVV10", "program": "dft", "energy_above_hull_meV_per_atom": 75, "magnetic_order": "antiferromagnetic"}, "notes_on_the_results": {"notes": ["By Löwdin's projections, Br1's p orbital along the axis of Vzz holds 1.81 electrons, and the two across it 1.94 each on average; Br2's p orbital along the axis of Vzz holds 1.81 electrons, and the two across it 1.92 each on average; Br3's p orbital along the axis of Vzz holds 1.80 electrons, and the two across it 1.94 each on average. These counts move charge from anions to cations, so they compare only between sites with like neighbours, and to about 0.03 electron. In our tests an imbalance of under 0.2 electron followed the gradient poorly.", "Where the asymmetry is near 1, Vzz's sign and axis say little."]}, "run_times": {"this_property": ["r²SCAN+U+rVV10 single point with electric field gradients (20 atoms, 60 k-points, spin-polarised): 2.2 min on 16 vCPUs (Intel Xeon).", "r²SCAN+U+rVV10 single point (20 atoms, 60 k-points, spin-polarised): 3.5 min on 16 vCPUs (Intel Xeon).", "Together these used 91 vCPU-minutes."]}}